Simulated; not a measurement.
{"formula": "AgMgSnSe4", "space_group": "Imma", "property": "optical response and colour of a metal", "method": {"name": "r²SCAN+rVV10", "program": "dft", "known_error": "In our tests on 21 metals, its reflectance near 633 nm missed the measured one by 4 percentage points in the median, but by 19 to 28 in copper, TiN and AuAl₂, and in an earlier test by 38 in VN."}, "notes": ["The spectrum is that of independent particles, without local fields or spin–orbit coupling. The free electrons' damping isn't calculated, but taken as 0.1 eV. The transitions between bands are smeared by 0.1 eV, and their lifetimes, which would smooth peaks and dips, are left out.", "A reflectance is a flat surface's at normal incidence, and the colour is that of its mirror reflection in daylight. They and ε are means over polarisations. The film is free-standing and has that mean ε, and the sunlight is AM1.5G. The sphere is far smaller than the wavelength, and a value for a range is a mean over photon energy. The dip is the lowest clear local minimum from 390 to 750 nm, and its place is only rough.", "The lowest plasmon is taken as the first energy at which ε₁ rises through zero with an ε₂ under 2, or under 5 if that zero is sharp. The strongest peak of energy loss can lie far higher. Over 8 eV ε₁ often grazes zero, so the plasmon can be many eV wide, and another zero could have counted. Its energy hasn't been tested against measurement."], "structure": {"cell": {"a": 8.271, "b": 8.359, "c": 9.645}, "sites": [["Ag", "4e", 0, 0.25, 0.5918], ["Mg", "4a", 0, 0, 0], ["Sn", "4c", 0.25, 0.25, 0.25], ["Se", "8h", 0, 0.033, 0.2775], ["Se", "8i", 0.2033, 0.25, -0.0223]], "relaxed_in": "r²SCAN+rVV10", "starting_structure": "a calculated one from the Alexandria database"}, "values": {"unscreened_plasma_energy_of_free_electrons_eV": 2.27, "least_unscreened_plasma_energy_over_polarisations_eV": 1.36, "polarisation_of_plasmon_and_onset": "along a", "lowest_plasmon_eV": 16.48, "interband_onset_eV": null, "reflectance_percent": {"450 nm": 23, "550 nm": 18, "633 nm": 19, "650 nm": 20}, "permittivity_at_633_nm": {"ε1": 3.5, "ε2": 3.5}, "dip_in_reflectance": {"wavelength_nm": 580, "reflectance_percent": 17}, "interband_ε2": {"0.5 eV": 18, "0.75 eV": 13, "1 eV": 9.6, "1.25 eV": 7.5, "1.5 eV": 6.0, "2 eV": 3.3, "3 eV": 4.7, "5 eV": 7.9}, "colour_CIELAB": {"L*": 50, "a*": 2, "b*": -9, "C*": 9}, "sunlight_absorbed_by_an_opaque_piece_percent": 70, "daylight_through_a_10_nm_film_percent": 71, "width_of_hyperbolic_range_eV": 0.0, "absorption_of_a_small_sphere_in_water_um2_per_um3": {"400 to 700 nm": 9.6, "700 to 1350 nm": 13}, "mean_interband_ε2_from_800_to_2500_nm": 10}, "ground_state": {"method": "r²SCAN+rVV10", "program": "dft", "energy_above_hull_meV_per_atom": 98, "magnetic_order": "none"}, "notes_on_the_results": {"notes": ["The free electrons' plasma energy is 2.27 eV (2.9 along a, 2.3 along b and 1.4 along c). The plasmon is given for light polarised along a, where the crystal conducts best. That polarisation's ε₁ first rises through zero at 1.16 eV, but with an ε₂ of 7.7 that is too damped to count as a plasmon. The lowest zero that is sharp, or has little loss, is the plasmon at 16.48 eV.", "Up to 8 eV, the mean ε₂ of the transitions between bands has a local peak of 9.1 at 5.6 eV. For light polarised along a, the ε₂ of the transitions between bands is already over 1 at 0.3 eV, the lowest energy that is looked at, so no onset is given. A clear window, in which it stays under 1 just above the plasmon, is looked for only where the plasmon lies under 5 eV.", "At 633 nm, depending on the polarisation, it reflects 22% along a, 15% along b and 18% along c, a contrast of 7 points.", "Between 0.5 and 5 eV, a small sphere of it in water absorbs with its most prominent peak at 1.58 eV, where its cross-section for each volume is 15 μm² per μm³ and ε is 0.91 + 5.6i for the polarisation that absorbs most. By 5 eV that cross-section has risen further, to 32. The sphere's plasmon needs ε₁ near −3.5 and a small ε₂.", "From 0.3 eV, the lowest energy that is looked at, to 1.30 eV, ε₁ is negative for one polarisation and positive for another, and that is the widest of several such stretches. But to count as hyperbolic it has to be larger in size than ε₂ in both, and no such range is 0.05 eV wide. Within that stretch it comes nearest at 1.01 eV, where ε is −3.3 + 9.5i along a, 0.10 + 11i along b and 3.3 + 9.8i along c."]}, "run_times": {"this_property": ["r²SCAN+rVV10 single point with independent-particle optics (14 atoms, 192 k-points, 48-point k-mesh for the optics, 201 bands, k·p interpolation between the k-points): 43 s on 16 vCPUs (AMD EPYC)."]}}